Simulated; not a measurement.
{"formula": "Y2Ni3Ge4", "space_group": "Cmce", "property": "relaxed structure and formation energy", "method": {"name": "r²SCAN", "program": "dft", "known_error": "On alloys and other crystals with few anions or none in our tests, it missed measured formation enthalpies by 0.05 eV per atom and volumes by 1.5% on average. Its competing phases and elements may have used any of our builds. Put on one zero, their energies agreed within 0.13 meV per atom in nine of ten, but about one magnetic run in fifty ended in another state."}, "notes": ["A learned potential took the relaxation's first steps, and DFT finished it. No distortion of lower symmetry was looked for, except any that an order of spins or orbitals brings, so the crystal may be unstable against one.", "The hull is built from a list of measured and predicted phases of these elements, in the same method. Most of those were relaxed by a learned potential and then loosely by DFT, which in a few left the potential's cell as it was.", "In our tests the cohesive energies of 22 transition metals missed by 0.4 eV per atom on average, and a compound carries its elements' errors in proportion.", "The states at the Fermi level are averaged over about 0.1 eV.", "A label such as Ni1 counts that element's sites, in the structure's order.", "The formation energy is relative to hcp Y (ferromagnetic in r²SCAN, unlike the real metal; the moments lower that metal by about 40 meV per Y atom), ferromagnetic fcc Ni and diamond Ge.", "Our list of phases has no other structure of this formula, so none was compared."], "structure": {"cell": {"a": 5.541, "b": 14.432, "c": 7.215}, "sites": [["Y", "8f", 0, 0.1109, 0.406], ["Ni", "4a", 0, 0, 0], ["Ni", "8e", 0.25, 0.2755, 0.25], ["Ge", "8e", 0.25, 0.4411, 0.25], ["Ge", "8f", 0, 0.1847, 0.024]], "relaxed_in": "r²SCAN", "before_relaxation": {"source": "a calculated one from the Alexandria database", "space_group": "Cmce", "cell": {"a": 5.585, "b": 14.548, "c": 7.261}, "sites": [["Y", "8f", 0, 0.1104, 0.4061], ["Ni", "4a", 0, 0, 0], ["Ni", "8e", 0.25, 0.275, 0.25], ["Ge", "8e", 0.25, 0.4412, 0.25], ["Ge", "8f", 0, 0.1842, 0.0248]]}}, "values": {"formation_energy_eV_per_atom": -0.627, "energy_above_hull_meV_per_atom": 103, "cohesive_energy_eV_per_atom": 4.82, "band_gap_eV": 0.0, "states_at_fermi_level_per_eV_per_atom": 0.51, "unenhanced_sommerfeld_coefficient_mJ_per_K2_per_mol_of_atoms": 1.2, "density_g_per_cm3": 7.42, "volume_Å3_per_atom": 16.03, "magnetic_order": "none", "dimensions_of_bonding": 3, "is_polar": false, "nearest_neighbours_Å": {"Ni–Ge": 2.39, "Y–Ge": 2.94}, "neighbours": {"Y": "8 Ge at 2.94 to 3.07 Å, 7 Ni at 2.97 to 3.34 Å and 3 Y (1 at 3.48 and 2 at 3.57 Å)", "Ni1": "6 Ge (4 at 2.43 and 2 at 2.67 Å) and 6 Y (4 at 3.27 and 2 at 3.34 Å)", "Ni2": "5 Ge (1 at 2.39, 2 at 2.48 and 2 at 2.51 Å), 2 Ni at 2.77 Å and 4 Y (2 at 2.97 and 2 at 3.28 Å)", "Ge1": "3 Ni (1 at 2.39 and 2 at 2.43 Å), 4 Ge (2 at 2.77 and 2 at 3.02 Å) and 4 Y (2 at 2.94 and 2 at 3.03 Å)", "Ge2": "5 Ni (2 at 2.48, 2 at 2.51 and 1 at 2.67 Å), 4 Y (1 at 2.95, 2 at 3.01 and 1 at 3.07 Å) and 2 Ge at 3.02 Å"}, "lowest_mixture_of_other_formulas": [{"formula": "YNi2Ge2", "space_group": "I4/mmm", "share_of_atoms": 0.556, "formation_energy_eV_per_atom": -0.717, "structure_is_from": "the Materials Project"}, {"formula": "YNiGe2", "space_group": "Cmcm", "share_of_atoms": 0.444, "formation_energy_eV_per_atom": -0.745, "structure_is_from": "the Materials Project"}], "energy_above_that_mixture_meV_per_atom": 103}, "notes_on_the_results": {"notes": ["No lower state came from starting with parallel or opposed spins."]}, "run_times": {"relaxation_and_ground_state": ["The learned potential PET-OMat, first guess at the structure, which DFT may not use (18 atoms): 9 s on 4 vCPUs (AMD EPYC).", "r²SCAN single point, 3 runs (18 atoms): from 26 s (144 k-points, light settings) to 37 s (36 k-points, spin-polarised) on 4 vCPUs (Intel Xeon), summing to 93 s.", "r²SCAN single point, 9 runs: from 9 s (18 atoms, 120 k-points, spin-polarised, light settings) to 58 s (36 atoms, 72 k-points, spin-polarised, light settings) on 16 vCPUs (Intel Xeon), summing to 3.9 min.", "r²SCAN relaxation (18 atoms, 144 k-points, 4 steps): 18 s on 16 vCPUs (Intel Xeon).", "r²SCAN single point with band energies (18 atoms, 160 k-points, bands at 152 k-points): 30 s on 16 vCPUs (Intel Xeon).", "Together these used 82 vCPU-minutes."]}}